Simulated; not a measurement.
{"formula": "Ca2MgAsN", "space_group": "P4/mmm", "property": "plasma frequency and Fermi velocity", "method": {"name": "r²SCAN", "program": "The DFT code and BoltzTraP2 26.3.1", "known_error": "In our tests on 28 metals, its plasma frequencies missed the measured ones by 13% in the median and were mostly too high, most of all in the magnets Fe and FeSn, at 1.7 and 2.6 times the measured."}, "caution": "Some of these results are doubtful; see the notes after them.", "structure": {"cell": {"a": 4.79, "c": 4.173}, "sites": [["Ca", "2e", 0, 0.5, 0.5], ["Mg", "1a", 0, 0, 0], ["As", "1c", 0.5, 0.5, 0], ["N", "1b", 0, 0, 0.5]], "relaxed_in": "r²SCAN", "starting_structure": "a calculated one from the Alexandria database"}, "values": {"plasma_frequency_eV": null, "rms_fermi_velocity_1e5_m_per_s": null, "resistivity_times_mean_free_path_1e-16_ohm_m2": null}, "ground_state": {"method": "r²SCAN", "program": "dft", "energy_above_hull_meV_per_atom": 40, "magnetic_order": "none"}, "notes_on_the_results": {"notes": ["The sums over the Fermi surface are at 300 K, without spin–orbit coupling. The plasma frequency is Drude's, unscreened. All electrons are taken to have one mean free path λ, which isn't calculated. Correlations that make electrons heavier are left out. The figures below failed a check, so they are only a guide, and aren't given as values.", "The plasma frequency is 0.29 eV in all directions. The root-mean-square velocity is 3.48 × 10⁵ m/s. On their own k-mesh, these sums have 0.005 states per eV and atom at the Fermi level.", "The resistivity times λ is 2400 × 10⁻¹⁶ Ω m² in the ab plane and 2000 along c, with a harmonic mean of 2300. A product of over 999 isn't given as a value, since it is only rough, and the k-mesh's noise can make it far too low.", "With under 0.02 states per eV and atom at the Fermi level the sums are unsure, since the k-meshes may miss or misjudge such small pockets of carriers.", "A check of the slopes at some points suggests that the interpolation makes the plasma frequency about 3% too low.", "The remaining notes are on the crystal's structure and ground state.", "The ground state's bands, in r²SCAN, touch or overlap only slightly, and that functional can close a real gap."]}, "run_times": {"this_property": ["r²SCAN single point with band energies, 7 runs (5 atoms, 250 k-points): from 9 s (bands at 90 k-points) to 13 s (bands at 320 k-points) on 4 vCPUs (AMD EPYC), summing to 74 s.", "r²SCAN single point with band energies, 6 runs (5 atoms, 250 k-points): from 12 s (bands at 504 k-points) to 24 s (bands at 3,003 k-points) on 16 vCPUs (AMD EPYC), summing to 1.8 min.", "BoltzTraP2, band interpolation and Boltzmann transport, 4 runs (5 atoms, 4 bands): from 3 s (90 irreducible k-points) to 10 s (1,265 irreducible k-points) on 4 vCPUs (AMD EPYC), summing to 20 s.", "BoltzTraP2, band interpolation and Boltzmann transport, 2 runs (5 atoms, 4 bands): 54 s (3,360 irreducible k-points) and 6.0 min (9,010 irreducible k-points) on 32 vCPUs (Intel Xeon).", "Together these used 4.3 vCPU-hours."]}}